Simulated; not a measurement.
{"formula": "CaCu2S2", "space_group": "I4_1/amd", "property": "Bader charges", "method": {"name": "r²SCAN, with Bader's analysis of the density", "program": "our DFT code", "known_error": "In our tests on over 100 crystals, our DFT code's and VASP's mean charges of an element differed by 0.01 e in the median, and by about 0.3 e at most, in perchlorates, where our DFT code's match a calculation with all the electrons."}, "notes": ["A Bader charge is not an oxidation state: in a salt it's usually smaller, and in an alloy it also counts how the atoms share the space.", "Our own script averages the atoms' charges, and gives any maximum of the density on a bond between two like atoms of a non-metal or metalloid to those atoms.", "The remaining notes are on the crystal's structure and ground state.", "r²SCAN puts Cu's and Ag's filled d levels too high, so such a compound's gap is typically 0.6 to 1.1 eV too narrow, and can close."], "caution": "The crystal's structure or ground state is in some doubt; see the notes after the results.", "structure": {"origin_choice": 2, "cell": {"a": 5.788, "c": 11.76}, "sites": [["Ca", "4a", 0, 0.75, 0.125], ["Cu", "8d", 0, 0, 0.5], ["S", "8e", 0, 0.25, 0.1151]], "relaxed_in": "r²SCAN", "starting_structure": "a calculated one from the Alexandria database"}, "values": {"mean_charges_e": {"Ca": 1.54, "Cu": 0.39, "S": -1.15}, "mean_basin_volumes_Å3": {"Ca": 13.4, "Cu": 16.5, "S": 26.1}}, "ground_state": {"method": "r²SCAN", "program": "our DFT code", "energy_above_hull_meV_per_atom": 69, "magnetic_order": "none"}, "notes_on_the_results": {"notes": ["The remaining notes are on the crystal's structure and ground state.", "Another structure of this formula, a measured one (COD 4001658) in space group P-3m1, lies 52 meV per atom below the crystal."]}, "run_times": {"this_property": ["Our DFT code, r²SCAN single point with Bader charges (10 atoms, 200 k-points): 14 s on 4 vCPUs (AMD EPYC)."]}}